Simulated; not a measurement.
{"case": "S in place of Si at the interface of SiO₂ on Si(111), abrupt model", "method": "The results below are calculated by density functional theory, and not measured. Each follows the name of its functional. The learned potential PET-MAD relaxed 285 starting structures. From its lowest, undistorted sites and displacements of the best, r²SCAN in our DFT code (PAW, 500 eV, Gaussian smearing of 0.1 eV) relaxed 46 to 0.02 eV/Å on a shifted 3×3 k-mesh, and gave the listed sites' values on 6×6. The slab has a dipole correction. Its two ends are held, at the distance that PET-MAD's relaxation or else the clean cell gave, unless r²SCAN's stress across it was over 0.3 GPa and so reset that. HSE06, also in our DFT code, ran on the whole cell at r²SCAN's structures. Its value is its difference from r²SCAN on 3×3, added to r²SCAN's. Taking that on 2×2 instead moves the energies and shifts that are given by up to 0.01 eV. For the lower density, only each region's lowest site, and any undistorted rival of a distorted one, were relaxed again by r²SCAN in a wider cell, with spin where they had it and values on 3×3. The meshes leave a change of under about 0.03 eV between the densities unresolved. A site has spin only where a moment is given. Nothing has spin–orbit coupling.", "check_against_measurements": "This method failed its check against measurements: at Si/SiO₂, r²SCAN missed six segregation energies from silicon's interior by 0.46 eV (root mean square), binding all five donors and acceptors 0.4 to 0.5 eV too weakly, and HSE06 did no better. Four energies that involve the oxide's interior put the dopant 2.5 to 4.6 eV too high there, and five potential steps missed measured changes in the band offset, mostly at unknown densities of dopant, by 1.06 eV, against 0.64 eV for guessing no change. No measurement tested the offsets themselves, which site is lowest, or any interface but SiO₂ on Si and on SiC.", "numerical_checks": "In 13 cases at insulators, r²SCAN single points in VASP came within 0.06 eV of our DFT code's for one segregation energy each and any shift, and a finer k-mesh moved those by up to 0.03 eV. A longer search found one lower site for that energy, of N by 0.18 eV, and a form of Se in Si that only a dense sheet can take.", "limits": "This is one ordered interface at 0 K, with one dopant atom in each cell. It has no steps, dislocations, vacancies, clusters or second phases, which can dominate a real sample, and nothing tests whether so much of the dopant would dissolve.", "interface": "Calculated figures here are r²SCAN's, unless another method is named. The slab has 30 Å of Si(111), at r²SCAN's lattice constant (a = 5.444 Å), under 14 Å of SiO₂. The oxide is one small network of SiO₄ tetrahedra, of about 2.4 g/cm³ on average, which stands in for the glass but repeats with the cell. The middle of its widest cage is about 2.8 Å from the nearest atom. No bond dangles, and hydrogen closes both outer faces. The cell has four Si atoms that bond both to O and to the semiconductor, with which they are counted. They lie in one plane, and each has one O neighbour. It is from 256 networks that were annealed by switching bonds under a model of springs. Of the denser ones with this bonding, the learned potential PET-MAD picked and annealed four of low energy, and r²SCAN's energies chose among those. A real interface has many local structures, and this is only one. It was relaxed in r²SCAN with its top free, and its outer atoms at both ends are held from then on. Two dozen coolings of 3 ps with PET-MAD, which began at 700 to 1900 K, reached no lower structure (by more than 0.015 eV, once r²SCAN had relaxed the nearest).", "definitions": "The segregation energy is that of the cell with S on the lowest site found at the interface, less that with it on the lowest found in one side's interior, both in place of Si. It is negative where the dopant prefers the interface, which reaches from about 4.3 Å under the boundary to 2.9 Å over it. The boundary is the height at which Si, below, meets SiO₂. The energies in sites count from that lowest site at the interface. Every cell is neutral and has one dopant, so in an interior too the dopants form a sheet. Its carriers can pass to the other side, 1 to 2 nm away, so that reference isn't a bulk crystal's at a set Fermi level. The shift, or potential step, is the rise that the dopant gives to the bands of SiO₂ against those of Si, from the electrostatic potential at each side's deep atoms. S was also tried in place of O or as an interstitial, with DFT only where the potential put that near the lowest. Sites that replace different atoms are compared at the chemical potentials that the crystals Si and SiO₂ set, which is the oxygen-poor limit, with silica or germania in the quartz form.", "warnings": ["Some of these results are doubtful; see the notes after them."], "dopant_density_in_1e14_per_cm2": 1.95, "segregation_energy_eV": {"from the interior of Si": {"r2SCAN": null, "HSE06": null}, "from the interior of SiO₂": {"r2SCAN": null, "HSE06": null}}, "potential_step_eV": {"r2SCAN": null, "HSE06": null}, "lowest_site_at_the_interface": {"relaxed_in": "r2SCAN", "place": "the second atomic layer of Si", "sort": "in place of Si", "height_over_the_boundary_A": -1.8, "neighbours": "2 Si at 2.16 to 2.17 Å", "replaces_atom": 5, "an_atom_beside_it_bonds_to_one_beside_its_copy_in_the_next_cell": true, "largest_move_of_another_atom_A": 0.9}, "partition_energy_eV": {"inside SiO₂ less inside Si": {"r2SCAN": null, "HSE06": null}}, "at_a_lower_density_in_r2SCAN": {"dopant_density_in_1e14_per_cm2": 0.49, "segregation_energy_eV": {"from the interior of Si": -0.33, "from the interior of SiO₂": null}, "potential_step_eV": -0.42, "neighbours_at_the_interface": "4 Si at 2.30 to 2.49 Å"}, "over_all_sorts_of_site_in_r2SCAN": {"lowest_sort": {"at the interface": "in place of O"}, "segregation_energy_eV": {}, "potential_step_eV": 0.1}, "sites": [{"relaxed_in": "r2SCAN", "place": "the interior of Si", "sort": "in place of Si", "height_over_the_boundary_A": -13.2, "neighbours": "2 Si at 2.18 to 2.21 Å", "replaces_atom": 35, "an_atom_beside_it_bonds_to_one_beside_its_copy_in_the_next_cell": true, "largest_move_of_another_atom_A": 0.8, "counts_as_the_interface": false, "energy_eV": {"r2SCAN": 0.69, "HSE06": 0.62}, "raises_the_upper_ends_levels_against_the_lowers_by_eV": {"r2SCAN": -0.18}}, {"relaxed_in": "r2SCAN", "place": "the sixth atomic layer of Si", "sort": "in place of Si", "height_over_the_boundary_A": -8.0, "neighbours": "2 Si at 2.18 to 2.21 Å", "replaces_atom": 22, "an_atom_beside_it_bonds_to_one_beside_its_copy_in_the_next_cell": true, "largest_move_of_another_atom_A": 0.8, "counts_as_the_interface": false, "energy_eV": {"r2SCAN": 0.66}, "raises_the_upper_ends_levels_against_the_lowers_by_eV": {"r2SCAN": 0.16}}, {"relaxed_in": "r2SCAN", "place": "the third atomic layer of Si", "sort": "in place of Si", "height_over_the_boundary_A": -4.0, "neighbours": "2 Si at 2.15 to 2.19 Å", "replaces_atom": 9, "an_atom_beside_it_bonds_to_one_beside_its_copy_in_the_next_cell": true, "largest_move_of_another_atom_A": 0.8, "counts_as_the_interface": true, "energy_eV": {"r2SCAN": 0.67}, "potential_step_eV": {"r2SCAN": null}}, {"relaxed_in": "r2SCAN", "place": "the third atomic layer of Si", "sort": "in place of Si", "height_over_the_boundary_A": -3.8, "neighbours": "2 Si at 2.18 to 2.20 Å", "replaces_atom": 10, "an_atom_beside_it_bonds_to_one_beside_its_copy_in_the_next_cell": true, "largest_move_of_another_atom_A": 0.8, "counts_as_the_interface": true, "energy_eV": {"r2SCAN": 0.76}, "potential_step_eV": {"r2SCAN": null}}, {"relaxed_in": "r2SCAN", "place": "the second atomic layer of Si", "sort": "in place of Si", "height_over_the_boundary_A": -1.8, "neighbours": "2 Si at 2.16 to 2.17 Å", "replaces_atom": 5, "an_atom_beside_it_bonds_to_one_beside_its_copy_in_the_next_cell": true, "largest_move_of_another_atom_A": 0.9, "counts_as_the_interface": true, "energy_eV": {"r2SCAN": 0.0, "HSE06": 0.0}, "potential_step_eV": {"r2SCAN": null, "HSE06": null}}, {"relaxed_in": "r2SCAN", "place": "the second atomic layer of Si", "sort": "in place of Si", "height_over_the_boundary_A": -1.8, "neighbours": "2 Si at 2.17 to 2.18 Å", "replaces_atom": 6, "an_atom_beside_it_bonds_to_one_beside_its_copy_in_the_next_cell": true, "largest_move_of_another_atom_A": 0.9, "counts_as_the_interface": true, "energy_eV": {"r2SCAN": 0.31}, "potential_step_eV": {"r2SCAN": null}}, {"relaxed_in": "r2SCAN", "place": "the second atomic layer of Si", "sort": "in place of Si", "height_over_the_boundary_A": -1.6, "neighbours": "4 Si at 2.28 to 2.55 Å", "replaces_atom": 8, "counts_as_the_interface": true, "energy_eV": {"r2SCAN": 0.99}, "potential_step_eV": {"r2SCAN": -0.75}}, {"relaxed_in": "r2SCAN", "place": "the first atomic layer of Si", "sort": "in place of Si", "height_over_the_boundary_A": -1.1, "neighbours": "3 Si at 2.23 to 2.40 Å", "replaces_atom": 3, "moved_off_that_site_A": 0.7, "largest_move_of_another_atom_A": 0.8, "counts_as_the_interface": true, "energy_eV": {"r2SCAN": 0.85}, "potential_step_eV": {"r2SCAN": 0.04}}, {"relaxed_in": "r2SCAN", "place": "the interface", "sort": "in place of O", "height_over_the_boundary_A": 1.1, "neighbours": "2 Si at 2.14 to 2.15 Å", "replaces_atom": 113, "moved_off_that_site_A": 0.7, "counts_as_the_interface": true, "energy_eV": {"r2SCAN": -1.62}, "potential_step_eV": {"r2SCAN": 0.08}}, {"relaxed_in": "r2SCAN", "place": "the interface", "sort": "in place of O", "height_over_the_boundary_A": 1.2, "neighbours": "2 Si at 2.15 Å", "replaces_atom": 125, "moved_off_that_site_A": 0.7, "counts_as_the_interface": true, "energy_eV": {"r2SCAN": -1.68, "HSE06": -1.69}, "potential_step_eV": {"r2SCAN": 0.1, "HSE06": 0.1}}, {"relaxed_in": "r2SCAN", "place": "the interior of SiO₂", "sort": "in place of O", "height_over_the_boundary_A": 5.5, "neighbours": "2 Si at 2.10 to 2.11 Å", "replaces_atom": 118, "moved_off_that_site_A": 0.6, "counts_as_the_interface": false, "energy_eV": {"r2SCAN": -0.97}}, {"relaxed_in": "r2SCAN", "place": "the interior of SiO₂", "sort": "in place of O", "height_over_the_boundary_A": 5.5, "neighbours": "2 Si at 2.10 to 2.11 Å", "replaces_atom": 131, "moved_off_that_site_A": 0.8, "largest_move_of_another_atom_A": 0.6, "counts_as_the_interface": false, "energy_eV": {"r2SCAN": -0.98}}, {"relaxed_in": "r2SCAN", "place": "the interior of SiO₂", "sort": "in place of Si", "height_over_the_boundary_A": 8.9, "neighbours": "3 O at 1.53 to 1.61 Å", "replaces_atom": 88, "largest_move_of_another_atom_A": 1.7, "counts_as_the_interface": false, "energy_eV": {"r2SCAN": 8.26, "HSE06": 8.1}, "raises_the_upper_ends_levels_against_the_lowers_by_eV": {"r2SCAN": -0.97}}], "change_in_an_electrons_potential_energy": {"about": "In r²SCAN, with the dopant on that lowest site: the median over the other atoms in slices of 4 Å, against the deep atoms of Si.", "height_over_the_boundary_A": [-29, -26, -22, -18, -14, -11, -6, -2, 2, 6, 10, 13], "eV": [0.0, 0.0, 0.0, 0.0, 0.0, 0.0, 0.0, 0.01, -0.14, -0.15, -0.15, -0.15]}, "why_null": ["For r²SCAN's segregation energy from Si, HSE06's segregation energy from Si, r²SCAN's shift, HSE06's shift and a shift in sites: a site's form may exist only in a dense sheet, and no wider cell bore it out.", "For r²SCAN's segregation energy from SiO₂, HSE06's segregation energy from SiO₂, r²SCAN's partition energy, HSE06's partition energy and the lower density's energy from SiO₂: such values for the interior of SiO₂ missed measurements by 2.5 eV or more, so the calculated energies in the oxide are given only in sites."], "structures": {"about": "Cartesian positions in Å, both relaxed in r²SCAN. The doped one has the lowest site at the interface, and began from PET-MAD's relaxed structure. Atoms count from 1.", "cell": [[7.6995, 0.0, 0.0], [-3.8497, 6.668, 0.0], [0.0, 0.0, 59.3645]], "boundary_z": 37.83, "held_atoms": [73, 74, 75, 76, 77, 78, 79, 80, 81, 82, 83, 84, 85, 87, 95, 97, 102, 103, 104, 105, 106, 133, 135, 136, 137], "clean": ["Si -0.003 0.026 36.989", "Si 1.909 3.301 36.971", "Si -1.857 3.451 37.050", "Si -0.095 6.568 37.022", "Si 0.038 4.425 36.076", "Si 3.847 4.451 36.265", "Si 5.708 1.147 36.424", "Si 1.915 1.099 36.168", "Si 0.008 4.441 33.764", "Si 3.843 4.448 33.896", "Si 5.740 1.131 33.997", "Si 1.921 1.112 33.829", "Si 3.852 2.231 33.096", "Si 1.938 5.596 33.103", "Si -1.942 5.554 33.063", "Si -0.036 2.196 33.088", "Si 3.852 2.227 30.738", "Si 1.931 5.580 30.741", "Si -1.939 5.557 30.711", "Si -0.023 2.209 30.729", "Si 7.694 0.002 29.917", "Si 1.913 3.341 29.978", "Si 5.767 3.334 29.932", "Si 3.845 0.005 29.950", "Si 7.693 0.003 27.568", "Si 1.916 3.339 27.609", "Si 5.768 3.335 27.578", "Si 3.845 0.004 27.591", "Si -0.004 4.449 26.805", "Si 3.838 4.444 26.799", "Si 5.766 1.114 26.792", "Si 1.921 1.120 26.804", "Si -0.004 4.448 24.446", "Si 3.841 4.445 24.442", "Si 5.767 1.114 24.437", "Si 1.921 1.117 24.445", "Si 3.843 2.225 23.651", "Si 1.918 5.559 23.653", "Si -1.931 5.560 23.663", "Si -0.005 2.226 23.657", "Si 3.845 2.225 21.294", "Si 1.920 5.558 21.296", "Si -1.930 5.559 21.303", "Si -0.004 2.225 21.299", "Si -0.004 0.002 20.513", "Si 1.919 3.336 20.510", "Si -1.929 3.337 20.513", "Si 3.844 0.002 20.512", "Si -0.003 0.002 18.155", "Si 1.921 3.336 18.153", "Si -1.928 3.336 18.155", "Si 3.845 0.001 18.154", "Si -0.004 4.447 17.367", "Si 3.846 4.447 17.368", "Si 5.771 1.113 17.369", "Si 1.921 1.113 17.367", "Si -0.003 4.447 15.009", "Si 3.847 4.447 15.010", "Si 5.772 1.113 15.011", "Si 1.922 1.113 15.010", "Si 3.847 2.224 14.224", "Si 1.922 5.558 14.224", "Si -1.928 5.558 14.223", "Si -0.003 2.224 14.224", "Si 3.848 2.223 11.867", "Si 1.923 5.558 11.867", "Si -1.927 5.557 11.866", "Si -0.002 2.223 11.867", "Si 7.698 0.001 11.080", "Si 1.923 3.335 11.080", "Si 5.773 3.335 11.080", "Si 3.848 0.001 11.080", "Si 0.000 0.000 8.728", "Si 1.925 3.334 8.728", "Si -1.925 3.334 8.728", "Si 3.850 0.000 8.728", "Si 0.000 4.445 7.942", "Si 3.850 4.445 7.942", "Si 5.775 1.111 7.942", "Si 1.925 1.111 7.942", "H 0.000 4.445 6.457", "H 3.850 4.445 6.457", "H 5.775 1.111 6.457", "H 1.925 1.111 6.457", "Si 2.287 1.168 51.659", "Si 2.491 3.436 44.731", "Si 1.581 5.508 50.801", "Si 3.311 1.171 46.487", "Si -0.495 3.458 43.922", "Si 3.984 6.159 40.111", "Si -1.504 6.296 43.937", "Si 6.313 1.844 46.240", "Si -1.431 3.344 48.886", "Si 3.271 2.044 42.216", "Si -0.104 3.111 51.699", "Si 1.782 3.826 40.104", "Si 3.868 3.603 50.452", "Si -0.815 6.386 49.168", "Si 3.232 6.323 44.504", "Si -0.975 5.029 39.561", "Si 6.200 1.301 42.102", "H -1.187 3.105 52.683", "H 4.755 4.374 51.335", "H 2.774 0.407 52.812", "H 2.295 6.449 51.670", "O 2.065 0.166 50.391", "O 0.715 6.342 49.714", "O -0.356 0.714 45.705", "O -2.202 5.630 40.468", "O 1.002 3.012 44.299", "O 2.234 2.674 41.144", "O 4.702 1.626 41.550", "O -0.373 6.230 38.627", "O 2.866 2.672 46.100", "O 1.775 3.212 38.610", "O 2.524 5.002 45.069", "O -0.909 2.472 47.642", "O 3.476 3.057 43.483", "O 0.186 0.079 38.617", "O 0.293 4.436 40.406", "O 2.616 4.533 50.013", "O 2.847 0.781 47.976", "O -1.190 4.918 48.621", "O -3.062 5.897 43.852", "O -1.621 3.825 38.657", "O -0.893 2.714 42.561", "O -0.567 5.029 43.649", "O 2.921 4.956 40.202", "O 2.675 0.153 45.421", "O 4.912 1.086 46.415", "O 6.100 0.307 43.385", "O -1.481 3.035 45.142", "O 0.621 4.569 51.729", "O 2.603 0.710 42.792", "O 3.382 2.294 51.261", "O 0.907 1.902 52.067", "O -0.637 2.844 50.195", "O 4.677 3.134 49.123", "O 7.243 0.670 41.044"], "doped": ["Si 0.017 0.035 37.032", "Si 2.649 2.844 37.433", "Si -1.636 3.599 36.950", "Si -0.086 7.439 37.497", "S 0.114 4.482 36.014", "Si 3.964 4.460 36.309", "Si 5.820 1.270 36.423", "Si 1.897 1.074 36.135", "Si -0.072 4.420 33.865", "Si 3.791 4.428 33.954", "Si 5.719 1.120 34.030", "Si 1.881 1.094 33.828", "Si 3.824 2.216 33.140", "Si 1.871 5.567 33.193", "Si -2.001 5.530 33.107", "Si -0.074 2.192 33.125", "Si 3.822 2.217 30.788", "Si 1.885 5.559 30.822", "Si -1.969 5.533 30.760", "Si -0.056 2.211 30.773", "Si 7.654 -0.012 29.998", "Si 1.884 3.332 30.031", "Si 5.731 3.320 29.970", "Si 3.812 -0.009 30.012", "Si 7.659 -0.010 27.645", "Si 1.890 3.331 27.667", "Si 5.738 3.324 27.624", "Si 3.817 -0.008 27.654", "Si -0.031 4.439 26.865", "Si 3.809 4.438 26.860", "Si 5.738 1.100 26.855", "Si 1.890 1.107 26.877", "Si -0.027 4.440 24.510", "Si 3.817 4.439 24.506", "Si 5.744 1.103 24.502", "Si 1.895 1.108 24.518", "Si 3.819 2.217 23.725", "Si 1.895 5.550 23.718", "Si -1.954 5.553 23.732", "Si -0.028 2.217 23.728", "Si 3.825 2.218 21.370", "Si 1.901 5.552 21.365", "Si -1.949 5.553 21.375", "Si -0.023 2.218 21.372", "Si -0.023 -0.004 20.587", "Si 1.901 3.329 20.584", "Si -1.948 3.331 20.590", "Si 3.825 -0.004 20.585", "Si -0.018 -0.003 18.232", "Si 1.906 3.330 18.230", "Si -1.943 3.331 18.234", "Si 3.831 -0.003 18.231", "Si -0.018 4.442 17.447", "Si 3.832 4.442 17.448", "Si 5.757 1.109 17.449", "Si 1.907 1.108 17.446", "Si -0.013 4.443 15.092", "Si 3.837 4.443 15.093", "Si 5.762 1.110 15.093", "Si 1.912 1.109 15.091", "Si 3.837 2.221 14.309", "Si 1.912 5.555 14.310", "Si -1.937 5.555 14.308", "Si -0.013 2.221 14.309", "Si 3.843 2.222 11.954", "Si 1.918 5.556 11.955", "Si -1.932 5.556 11.954", "Si -0.007 2.222 11.954", "Si 7.693 -0.001 11.171", "Si 1.918 3.333 11.171", "Si 5.768 3.333 11.170", "Si 3.843 -0.001 11.171", "Si 0.000 0.000 8.821", "Si 1.925 3.334 8.821", "Si -1.925 3.334 8.821", "Si 3.850 0.000 8.821", "Si 0.000 4.445 8.035", "Si 3.850 4.445 8.035", "Si 5.775 1.111 8.035", "Si 1.925 1.111 8.035", "H 0.000 4.445 6.550", "H 3.850 4.445 6.550", "H 5.775 1.111 6.550", "H 1.925 1.111 6.550", "Si 2.287 1.168 51.659", "Si 2.508 3.438 44.744", "Si 1.581 5.508 50.801", "Si 3.321 1.181 46.497", "Si -0.478 3.463 43.943", "Si 4.034 6.179 40.144", "Si -1.489 6.304 43.946", "Si 6.322 1.838 46.249", "Si -1.430 3.346 48.887", "Si 3.297 2.046 42.227", "Si -0.104 3.111 51.699", "Si 1.806 3.884 40.178", "Si 3.868 3.603 50.452", "Si -0.814 6.386 49.169", "Si 3.248 6.329 44.508", "Si -0.850 5.139 39.564", "Si 6.226 1.316 42.117", "H -1.187 3.105 52.683", "H 4.755 4.374 51.335", "H 2.774 0.407 52.812", "H 2.295 6.449 51.670", "O 2.065 0.166 50.391", "O 0.716 6.342 49.714", "O -0.343 0.711 45.717", "O -2.134 5.669 40.437", "O 1.018 3.008 44.320", "O 2.252 2.678 41.163", "O 4.728 1.639 41.555", "O -0.174 6.369 38.742", "O 2.890 2.688 46.120", "O 1.685 3.366 38.652", "O 2.539 5.007 45.067", "O -0.903 2.470 47.649", "O 3.495 3.051 43.500", "O 0.183 0.108 38.656", "O 0.340 4.527 40.504", "O 2.615 4.532 50.013", "O 2.850 0.786 47.982", "O -1.192 4.919 48.620", "O -3.048 5.908 43.848", "O -1.390 3.989 38.537", "O -0.877 2.732 42.576", "O -0.547 5.036 43.688", "O 3.005 4.953 40.286", "O 2.671 0.179 45.425", "O 4.921 1.077 46.423", "O 6.112 0.323 43.399", "O -1.471 3.030 45.153", "O 0.621 4.569 51.729", "O 2.635 0.702 42.789", "O 3.382 2.294 51.261", "O 0.907 1.902 52.067", "O -0.637 2.844 50.195", "O 4.677 3.135 49.123", "O 7.290 0.687 41.081"]}, "notes_on_the_results": {"warnings": ["At the interface r²SCAN puts S 1.68 eV lower in place of O, so the main values aren't those of its lowest site.", "On one or more of the main sites, an atom beside S bonds to one beside its copy in the next cell. A lone dopant may not be able to take that form, so any values at the lower density are the better guide."]}, "run_times": ["r²SCAN relaxation in our DFT code, 68 runs (139 to 140 atoms): 63 to 418 s each on 16 vCPUs (AMD EPYC).", "search of the dopant's sites with the learned potential PET-MAD (139 atoms): 778 s on 16 vCPUs (AMD EPYC).", "r²SCAN single point in our DFT code, 27 runs (2 to 139 atoms): 4 to 273 s each on 16 vCPUs (AMD EPYC).", "r²SCAN single point in our DFT code, 6 runs (139 to 556 atoms): 184 to 702 s each on 32 vCPUs (AMD EPYC).", "HSE06 single point in our DFT code, 12 runs (2 to 139 atoms): 7 to 174 s each on 16 vCPUs (AMD EPYC).", "r²SCAN relaxation in our DFT code, 5 runs (556 atoms): 221 to 1,472 s each on 32 vCPUs (AMD EPYC).", "r²SCAN band edges of a bulk crystal in our DFT code, 2 runs (2 atoms): 4 to 5 s each on 16 vCPUs (AMD EPYC).", "HSE06 band edges of a bulk crystal in our DFT code (2 atoms): 6 s on 16 vCPUs (AMD EPYC)."]}